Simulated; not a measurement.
{"formula": "Th2N2Te", "space_group": "I4/mmm", "property": "Seebeck coefficient against doping and temperature", "of": {"carriers": "electrons"}, "method": {"name": "Boltzmann equation at a constant relaxation time, on HSE06's bands with spin–orbit coupling, as our own script fitted them to its levels and r²SCAN's", "program": "The DFT code and BoltzTraP2 26.3.1", "known_error": "In our only tests with gaps over 1 eV in r²SCAN, on three oxides and TiCoSb, whose gaps reach 2.2 eV, it fell short of all 14 measured coefficients, typically by a third."}, "notes": ["BoltzTraP2 interpolated the bands from 240 k-points that symmetry leaves distinct, and misses further points near the edges by about 1 meV.", "Each mass is that of one parabolic band with as many electrons and the same conductivity or Seebeck coefficient.", "The values without an axis are for grains of all orientations side by side.", "While one sign of carrier conducts, the coefficient depends on how the relaxation time changes with energy, and not on its length. The second set of values has scattering in proportion to the density of states, which in doped crystals missed measurements by more, nearly always falling short, and sometimes had the wrong sign.", "Doping only moves the Fermi level in the static crystal's bands, which is crude at 10²¹ per cm³. Phonon drag and polarons are left out, and whether the crystal can be so doped or so heated isn't calculated.", "The remaining notes are on the crystal's structure and ground state.", "The gap in r²SCAN is typically 20 to 30% too narrow, by our tests.", "With spin–orbit coupling a gap in r²SCAN is usually too narrow, so it needn't be nearer the real one than the gap without."], "caution": "Some of these results are doubtful; see the notes after them.", "values": {"net_doping_per_cm3": [1e+18, 1e+19, 1e+20, 1e+21], "seebeck_coefficient_microvolt_per_K": {"300 K": [-708, -509, -313, -125], "600 K": [-772, -573, -375, -176], "900 K": [-804, -605, -407, -206]}, "seebeck_coefficient_with_scattering_by_density_of_states_microvolt_per_K": {"300 K": [-702, -505, -316, -155], "600 K": [-793, -595, -397, -196], "900 K": [-819, -621, -422, -217]}, "seebeck_coefficient_by_axis_microvolt_per_K": {"a": {"300 K": [-712, -514, -317, -129], "600 K": [-775, -577, -378, -178], "900 K": [-806, -607, -408, -207]}, "c": {"300 K": [-656, -458, -260, -62], "600 K": [-708, -510, -311, -115], "900 K": [-753, -555, -358, -170]}}, "conductivity_over_relaxation_time_1e18_per_ohm_m_s": {"300 K": [0.011, 0.11, 1.1, 10], "600 K": [0.011, 0.11, 1.1, 12], "900 K": [0.013, 0.13, 1.3, 13]}, "conductivity_over_relaxation_time_by_axis_1e18_per_ohm_m_s": {"a": {"300 K": [0.015, 0.15, 1.5, 15], "600 K": [0.016, 0.16, 1.6, 17], "900 K": [0.018, 0.18, 1.8, 19]}, "c": {"300 K": [0.0027, 0.027, 0.26, 1.7], "600 K": [0.0018, 0.017, 0.17, 1.3], "900 K": [0.0015, 0.015, 0.14, 1.3]}}, "fermi_level_above_the_conduction_band_bottom_eV": {"300 K": [-0.15, -0.09, -0.03, 0.05], "600 K": [-0.35, -0.23, -0.11, 0.04], "900 K": [-0.55, -0.37, -0.19, 0.02]}, "conductivity_mass_in_electron_masses": {"300 K": [2.6, 2.6, 2.6, 2.7], "600 K": [2.5, 2.5, 2.5, 2.4], "900 K": [2.2, 2.2, 2.2, 2.1]}, "seebeck_mass_in_electron_masses": {"300 K": [5.2, 5.2, 5.2, 4.8], "600 K": [4.3, 4.3, 4.3, 3.9], "900 K": [3.7, 3.7, 3.7, 3.4]}, "highest_power_factor_over_relaxation_time_1e10_W_per_m_K2_s": {"300 K": 17, "600 K": 37, "900 K": 57}, "doping_at_that_power_factor_per_cm3": {"300 K": 6e+20, "600 K": 1e+21, "900 K": 1e+21}, "seebeck_coefficient_at_that_power_factor_microvolt_per_K": {"300 K": -162, "600 K": -176, "900 K": -206}, "gap_of_these_bands_eV": 1.94}, "structure": {"cell": {"a": 4.103, "c": 13.177}, "sites": [["Th", "4e", 0, 0, 0.3364], ["N", "4d", 0, 0.5, 0.25], ["Te", "2a", 0, 0, 0]], "relaxed_in": "r²SCAN", "starting_structure": "a measured one from the Crystallography Open Database"}, "ground_state": {"method": "r²SCAN", "program": "dft", "energy_above_hull_meV_per_atom": 0, "magnetic_order": "none"}, "notes_on_the_results": {"notes": ["The bands are r²SCAN's, corrected by a fit to HSE06's own levels at 57 k-points. Near the edges the fit misses a point that is left out of it by about 7 meV, on average.", "The bands have a gap of 1.94 eV, against a gap of 1.76 eV in r²SCAN with spin–orbit coupling. HSE06 places f bands only roughly, so these results would be unreliable if the narrow f bands of Th lay near a band edge, which this calculation doesn't tell.", "Within 0.3 eV of their bottom, the conduction bands have minima at a point near k = (0.4, 0.4, 1) (4 valleys), at Γ (one valley, 0.11 eV higher) and at the zone-boundary point k = (0, 0, 1) (one valley, shared by 2 bands, 0.17 eV higher). Here k is in the reciprocal axes of the conventional cell. Valleys with a barrier of under 15 meV between them count as one.", "The highest power factor is sought among the dopings of 10¹⁷ to 10²¹ per cm³ that give the coefficient the carriers' own sign, and leave the Fermi level within 0.5 eV of the gap. At 600 and 900 K it is still rising at one of those limits."]}, "run_times": {"this_property": ["r²SCAN+SOC single point with band energies, 6 runs (5 atoms, 100 k-points): from 12 s (bands at 12 k-points) to 28 s (bands at 15 k-points) on 4 vCPUs, summing to 2.0 min.", "r²SCAN+SOC single point with band energies (5 atoms, 100 k-points, bands at 139 k-points): 14 s on 16 vCPUs (AMD EPYC).", "Gaussian-process model of a hybrid's correction to the bands, 3 runs: 1 to 2 s each on 4 vCPUs (Intel Xeon), summing to 5 s.", "HSE06+SOC single point with band energies, 2 runs (5 atoms, 75 k-points, light settings): 45 s (bands at 20 k-points) and 47 s (bands at 25 k-points) on 16 vCPUs (AMD EPYC).", "BoltzTraP2, band interpolation and Boltzmann transport (5 atoms, 4 bands, 240 irreducible k-points): 16 s on 4 vCPUs (Intel Xeon).", "BoltzTraP2, band interpolation and search for valleys (5 atoms, 4 bands, 240 irreducible k-points): 13 s on 4 vCPUs (Intel Xeon).", "Together these used 39 vCPU-minutes."]}}